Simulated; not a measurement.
{"formula": "RhSb3", "space_group": "Im-3", "property": "relaxed structure and ground state", "method": {"name": "revPBE", "program": "dft", "in_general": "The crystal is relaxed with density functional theory in a plane-wave PAW code, using revPBE, a GGA functional, with spin. DFT starts from a learned potential's guess (PET-MAD or PET-OMat) where that lies near the starting structure, and from the starting structure too where the guess goes far. A few collinear magnetic orders are tried wherever a moment survives, and the relaxation keeps the starting symmetry unless such an order lowers it. All this is at 0 K, for perfectly ordered crystals, without zero-point energy, spin–orbit coupling, a Hubbard U or long-range dispersion forces."}, "values": {"volume_Å3_per_atom": 26.13, "density_g_per_cm3": 7.44, "formation_energy_eV_per_atom": -0.377, "band_gap_eV": 0.0, "magnetic_order": "none"}, "structure": {"cell": {"a": 9.421}, "sites": [["Rh", "8c", 0.25, 0.25, 0.25], ["Sb", "24g", 0, 0.1548, 0.34]], "relaxed_in": "revPBE", "starting_structure": "a measured one from the Crystallography Open Database", "before_relaxation": {"space_group": "Im-3", "cell": {"a": 9.232}, "sites": [["Rh", "8c", 0.25, 0.25, 0.25], ["Sb", "24g", 0, 0.1517, 0.342]]}}, "measured": ["Measured at an unlisted temperature: a = 9.232 Å (Acta Chemica Scandinavica A 28, 99, 1974; COD 9015265). The relaxed volume is 6.3% larger. In the measured cell, the relaxed fractional coordinates put every atom within 0.04 Å of its measured place."], "notes_on_the_results": {"notes": ["Relaxed RhSb₃: space group Im-3, 16 atoms in the primitive cell, 26.13 Å³ per atom, 7.44 g/cm³", "Neighbours: Rh has 6 Sb at 2.66 Å [octahedron, angles 85 to 95°]. Sb has 2 Rh at 2.66 Å and 2 Sb at 2.92 and 3.02 Å.", "Formation energy: −0.377 eV per atom, from fcc Rh (space group Fm-3m) and rhombohedral Sb (space group R-3m).", "Magnetism: no moments survive from a start with parallel spins.", "Band gap (revPBE): none, or under 0.05 eV, as the valence and conduction bands touch or nearly do. The density of states at the Fermi level, averaged over about 0.1 eV, is under 0.02 per eV per atom."]}, "run_times": {"this_calculation": ["revPBE single point, 4 runs (16 atoms): from 7 s (5×5×5 k-mesh, light settings) to 22 s (3×3×3 k-mesh, spin-polarised) on 4 vCPUs, summing to 57 s.", "revPBE relaxation (16 atoms, 5×5×5 k-mesh, 6 steps): 39 s on 16 vCPUs (Intel Xeon).", "revPBE single point with band energies, 3 runs (16 atoms, 5×5×5 k-mesh): from 18 s (bands at 2 k-points) to 41 s (bands at 35 k-points) on 4 vCPUs (Intel Xeon), summing to 86 s.", "revPBE single point with band energies (16 atoms, 5×5×5 k-mesh, bands at 133 k-points): 15 s on 16 vCPUs (AMD EPYC).", "Together these used 24 vCPU-minutes."]}}